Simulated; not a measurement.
{"formula": "Yb3Re2O10", "space_group": "C2/m", "property": "electric field gradients and quadrupole couplings", "method": {"name": "r²SCAN", "program": "dft", "known_error": "In our tests on 74 crystals, none a known magnet or with a U, 83 quadrupole couplings lay typically 10% from the measured ones, but small ones can be far off, and in four salts with nearly degenerate d orbitals Fe's Mössbauer splittings were mostly 1.6 to 3 times too large."}, "notes": ["The gradients are for atoms at rest. Vzz is the tensor's principal value of largest size. A coupling is the size of eQVzz/h, for the isotope's tabulated quadrupole moment Q (Stone, IAEA, INDC(NDS)-0833, 2021). A site's number counts its element's sites in the structure's order. The gradients are calculated with harder PAW data than usual, which can change the gradients at elements other than Re by about a tenth.", "Spin–orbit coupling is left out, which can move the gradients at and beside Yb and Re. In our tests it moved some heavy elements' by next to nothing, and Bi's in Bi₂Se₃ by over half.", "The gradients are those of the magnetic state, whose order, uneven filling of the orbitals or slight distortion can give a site a gradient or an asymmetry that the structure's symmetry forbids. Where it makes a site's atoms differ, the largest is given. An NQR line leaves out the hyperfine field of that order, which would split it.", "The remaining notes are on the crystal's structure and ground state.", "r²SCAN binds trivalent Yb too weakly, by about 0.6 eV for each Yb atom beyond its usual error, and divalent YbCl₂ by 0.4, in our tests against measurement. It also puts Yb's filled 4f levels too high, which narrows the gap of a compound of divalent Yb or closes it.", "r²SCAN can give a metal moments that are too large, or that the real one lacks, and can choose the wrong order."], "caution": "Some of these results are doubtful; see the notes after them.", "values": {"sites": {"Yb1": {"Vzz_1e21_V_per_m2": null}, "Yb2": {"Vzz_1e21_V_per_m2": null}, "Re": {"Vzz_1e21_V_per_m2": 15.8, "asymmetry": 0.49, "Vzz_axis": "towards a neighbouring O", "isotope": "187Re", "quadrupole_coupling_size_MHz": 742, "highest_NQR_line_MHz": 213}, "O1": {"Vzz_1e21_V_per_m2": -5.54, "asymmetry": 0.64, "isotope": "17O", "quadrupole_coupling_size_MHz": 3.43, "highest_NQR_line_MHz": 0.964}, "O2": {"Vzz_1e21_V_per_m2": 5.25, "asymmetry": 0.2, "isotope": "17O", "quadrupole_coupling_size_MHz": 3.25, "highest_NQR_line_MHz": 0.968}, "O3": {"Vzz_1e21_V_per_m2": 2.36, "asymmetry": 0.85, "isotope": "17O", "quadrupole_coupling_size_MHz": 1.46, "highest_NQR_line_MHz": 0.397}, "O4": {"Vzz_1e21_V_per_m2": -3.29, "asymmetry": 0.4, "isotope": "17O", "quadrupole_coupling_size_MHz": 2.03, "highest_NQR_line_MHz": 0.592}}}, "structure": {"cell": {"a": 7.604, "b": 7.39, "c": 6.957, "beta": 112.62}, "sites": [["Yb", "2a", 0, 0, 0], ["Yb", "4h", 0, 0.2543, 0.5], ["Re", "4i", 0.3636, 0, 0.8171], ["O", "4i", 0.0942, 0, 0.7155], ["O", "4i", 0.3332, 0, 0.5228], ["O", "4i", 0.3414, 0, 0.0856], ["O", "8j", 0.1202, 0.2553, 0.2105]], "relaxed_in": "r²SCAN", "starting_structure": "a guess, made by putting other elements into another crystal's structure, and relaxing or resizing it with learned potentials"}, "ground_state": {"method": "r²SCAN", "program": "dft", "energy_above_hull_meV_per_atom": 61, "magnetic_order": "ferromagnetic", "kind_of_order_is_decided_in_this_method": false}, "notes_on_the_results": {"notes": ["In 10²¹ V/m², Vzz comes out as +6.62 (asymmetry 0.57) at Yb1 and −27.7 (asymmetry 0.74) at Yb2. That isn't given as a value, since the f shell may be partly filled, and this calculation can't be relied on for which of its orbitals are filled.", "By Löwdin's projections, Re's d orbitals hold 4.72 electrons, and dxy + dx²−y² − (dxz + dyz)/2 − dz² is −0.22, with z along the axis of Vzz. These counts move charge from anions to cations, so they compare only between sites with like neighbours, and to about 0.03 electron. A positive imbalance makes Vzz more positive, but uneven p orbitals, which aren't counted, often outweigh it.", "At O1, O2, O3 and O4, a coarser mesh of k-points may change the gradient by up to a quarter, or by 0.04 × 10²¹ V/m² where it is small.", "Where the asymmetry is near 1, Vzz's sign and axis say little.", "The remaining notes are on the crystal's structure and ground state.", "The magnetic order is undecided, since the lowest states are too close to rank with confidence.", "With an open 4f shell on Yb, the crystal may really have a gap: in our tests r²SCAN left none in NaYbS₂, to which HSE06 gave 2.2 eV."]}, "run_times": {"this_property": ["r²SCAN single point with electric field gradients, with its SCF unconverged, 2 runs (15 atoms, spin-polarised, 800 eV cutoff): 10 min (484 k-points) and 24 min (1,152 k-points) on 16 vCPUs (Intel Xeon).", "r²SCAN single point with electric field gradients, 2 runs (15 atoms, spin-polarised, 800 eV cutoff): 11 min (1,152 k-points) and 20 min (484 k-points) on 32 vCPUs (Intel Xeon).", "r²SCAN single point with electric field gradients (15 atoms, 484 k-points, spin-polarised, 800 eV cutoff): 3.1 min on 16 vCPUs (AMD EPYC).", "r²SCAN single point (15 atoms, 484 k-points, spin-polarised): 75 s on 16 vCPUs (AMD EPYC).", "Together these used 27 vCPU-hours."]}}